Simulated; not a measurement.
{"formula": "AgCdAlTe3", "space_group": "Cm", "property": "Seebeck coefficient against doping and temperature", "of": {"carriers": "holes"}, "method": {"name": "Boltzmann equation at a constant relaxation time, on HSE06's bands with spin–orbit coupling, as our own script fitted them to its levels and r²SCAN's", "program": "The DFT code and BoltzTraP2 26.3.1", "known_error": "In our tests on 16 doped crystals with gaps under 1 eV in r²SCAN, it missed 66 measured coefficients by 20 μV/K in the median, and nine in ten by under 70."}, "notes": ["BoltzTraP2 interpolated the bands from 531 k-points that symmetry leaves distinct, and misses further points near the edges by about 1 meV.", "Each mass is that of one parabolic band with as many holes and the same conductivity or Seebeck coefficient.", "While one sign of carrier conducts, the coefficient depends on how the relaxation time changes with energy, and not on its length. The second set of values has scattering in proportion to the density of states, which in doped crystals missed measurements by more, nearly always falling short, and sometimes had the wrong sign.", "The highest power factor is sought among the dopings of 10¹⁷ to 10²¹ per cm³ that give the coefficient the carriers' own sign, and leave the Fermi level within 0.5 eV of the gap.", "Doping only moves the Fermi level in the static crystal's bands, which is crude at 10²¹ per cm³. Phonon drag and polarons are left out, and whether the crystal can be so doped or so heated isn't calculated.", "The remaining notes are on the crystal's structure and ground state.", "r²SCAN+rVV10 puts Cu's and Ag's filled d levels too high, so such a compound's gap is typically 0.6 to 1.1 eV too narrow, and can close."], "caution": "Some of these results are doubtful; see the notes after them.", "values": {"net_doping_per_cm3": [1e+18, 1e+19, 1e+20, 1e+21], "seebeck_coefficient_microvolt_per_K": {"300 K": [445, 261, 124, 23], "600 K": [569, 373, 191, 48], "900 K": [623, 426, 234, 72]}, "seebeck_coefficient_with_scattering_by_density_of_states_microvolt_per_K": {"300 K": [336, 154, 57, 5], "600 K": [472, 279, 125, 17], "900 K": [539, 352, 173, 34]}, "seebeck_coefficient_by_axis_microvolt_per_K": {"best conducting": {"300 K": [451, 266, 126, 21], "600 K": [572, 376, 192, 46], "900 K": [624, 427, 234, 69]}, "second": {"300 K": [439, 254, 117, 24], "600 K": [563, 367, 186, 43], "900 K": [617, 421, 229, 61]}, "third": {"300 K": [367, 180, 42, 88], "600 K": [507, 314, 172, 148], "900 K": [646, 463, 304, 187]}}, "conductivity_over_relaxation_time_1e18_per_ohm_m_s": {"300 K": [0.071, 0.68, 5.6, 36], "600 K": [0.056, 0.55, 5.1, 35], "900 K": [0.048, 0.48, 4.6, 34]}, "conductivity_over_relaxation_time_by_axis_1e18_per_ohm_m_s": {"best conducting": {"300 K": [0.16, 1.6, 13, 86], "600 K": [0.13, 1.3, 12, 84], "900 K": [0.12, 1.1, 11, 80]}, "second": {"300 K": [0.043, 0.4, 3.2, 20], "600 K": [0.032, 0.31, 2.8, 19], "900 K": [0.027, 0.26, 2.5, 18]}, "third": {"300 K": [0.0079, 0.066, 0.24, 2.5], "600 K": [0.0033, 0.031, 0.21, 3.2], "900 K": [0.0026, 0.025, 0.23, 3.9]}}, "undoped_seebeck_coefficient_microvolt_per_K": {"600 K": -519, "900 K": -336}, "undoped_seebeck_coefficient_with_scattering_by_density_of_states_microvolt_per_K": {"600 K": -995, "900 K": -660}, "undoped_seebeck_coefficient_by_axis_microvolt_per_K": {"best conducting": {"600 K": -226, "900 K": -183}, "second": {"600 K": -694, "900 K": -429}, "third": {"600 K": -1059, "900 K": -732}}, "undoped_conductivity_over_relaxation_time_1e18_per_ohm_m_s": {"600 K": 2.3e-05, "900 K": 0.0024}, "undoped_conductivity_over_relaxation_time_by_axis_1e18_per_ohm_m_s": {"best conducting": {"600 K": 3.7e-05, "900 K": 0.0042}, "second": {"600 K": 1.9e-05, "900 K": 0.0017}, "third": {"600 K": 1.4e-05, "900 K": 0.0012}}, "undoped_carriers_of_each_sign_per_cm3": {"600 K": 110000000000000.0, "900 K": 1.3e+16}, "fermi_level_below_the_valence_band_top_eV": {"300 K": [-0.06, 0.0, 0.09, 0.35], "600 K": [-0.2, -0.08, 0.06, 0.34], "900 K": [-0.36, -0.18, 0.01, 0.32]}, "conductivity_mass_in_electron_masses": {"300 K": [0.4, 0.41, 0.5, 0.78], "600 K": [0.51, 0.51, 0.56, 0.8], "900 K": [0.58, 0.59, 0.62, 0.83]}, "seebeck_mass_in_electron_masses": {"300 K": [0.69, 0.74, 1.0, 0.77], "600 K": [0.9, 0.91, 0.96, 0.81], "900 K": [0.92, 0.92, 0.92, 0.83]}, "highest_power_factor_over_relaxation_time_1e10_W_per_m_K2_s": {"300 K": 8.6, "600 K": 19, "900 K": 29}, "doping_at_that_power_factor_per_cm3": {"300 K": 1e+20, "600 K": 2e+20, "900 K": 2e+20}, "seebeck_coefficient_at_that_power_factor_microvolt_per_K": {"300 K": 118, "600 K": 158, "900 K": 166}, "gap_of_these_bands_eV": 1.22}, "structure": {"cell": {"a": 14.828, "b": 4.427, "c": 6.434, "beta": 115.74}, "sites": [["Ag", "2a", 0, 0, 0], ["Cd", "2a", 0.3283, 0, 0.3257], ["Al", "2a", 0.6595, 0, 0.6421], ["Te", "2a", 0.1602, 0, 0.8833], ["Te", "2a", 0.5014, 0, 0.2558], ["Te", "2a", 0.8242, 0, 0.5899]], "relaxed_in": "r²SCAN+rVV10", "starting_structure": "a calculated one, made by putting other elements into a structure from the Materials Project or the Crystallography Open Database and relaxing it with the learned potential PET-OMat"}, "ground_state": {"method": "r²SCAN+rVV10", "program": "dft", "energy_above_hull_meV_per_atom": 20, "magnetic_order": "none"}, "notes_on_the_results": {"notes": ["The bands are r²SCAN's, corrected by a fit to HSE06's own levels at 43 k-points. Near the edges the fit misses a point that is left out of it by about 2 meV, on average.", "The bands have a gap of 1.22 eV, against a gap of 0.88 eV in r²SCAN with spin–orbit coupling.", "Within 0.3 eV of their top, the valence bands have maxima at Γ (one valley).", "The undoped values hang on the gap, and the coefficient above all on the assumption that electrons and holes have the same relaxation time. At 600 and 900 K they hold only for a perfect crystal, since a real one's defects can outnumber so few carriers. At 600 K the coefficient can be tens of μV/K off, since the sums count no state over 18 kT from the Fermi level. At 300 K the gap is too wide for the sums to give them.", "The values without an axis are for grains of all orientations side by side. In so low a symmetry the axes are the conductivity's principal ones, which are found anew at each doping and temperature. It can conduct under 5% as well along the third as it does at best, so the coefficient there is of little use, and a few carriers of the other sign can set it."]}, "run_times": {"this_property": ["r²SCAN single point, 2 runs (6 atoms): 5 s (48 k-points) and 29 s (192 k-points) on 4 vCPUs.", "r²SCAN single point with band energies (6 atoms, 135 k-points, bands at 164 k-points): 17 s on 16 vCPUs (Intel Xeon).", "r²SCAN single point with band energies (6 atoms, 135 k-points, bands at 21 k-points): 22 s on 4 vCPUs (Intel Xeon Platinum 8488C).", "r²SCAN+SOC single point with band energies, 7 runs (6 atoms, 120 k-points): from 20 s (bands at 9 k-points) to 47 s (bands at 153 k-points) on 16 vCPUs (AMD EPYC), summing to 4.2 min.", "Gaussian-process model of a hybrid's correction to the bands, 3 runs: 2 to 3 s each on 4 vCPUs (AMD EPYC), summing to 8 s.", "HSE06+SOC single point with band energies, 2 runs (6 atoms, 30 k-points, light settings): 2.2 min (bands at 13 k-points) and 2.7 min (bands at 18 k-points) on 16 vCPUs (AMD EPYC).", "BoltzTraP2, band interpolation and Boltzmann transport (6 atoms, 10 bands, 531 irreducible k-points): 29 s on 4 vCPUs (AMD EPYC).", "BoltzTraP2, band interpolation and search for valleys (6 atoms, 10 bands, 531 irreducible k-points): 23 s on 4 vCPUs (AMD EPYC).", "Together these used 2.6 vCPU-hours."]}}